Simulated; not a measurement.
{"molecule": "MnCp(C2Me2)(CO)", "what": "How (2-butyne)(carbonyl)(cyclopentadienyl)manganese ionises, takes up an electron and breaks into ions, in the gas", "formula": "C10H11MnO", "ligands": {"Cp": "cyclopentadienyl", "C2Me2": "2-butyne", "CO": "carbonyl"}, "about": "Each species is calculated as one molecule in vacuum, in its lowest form found. Molecules are chosen to fill series, and some have never been made.", "series": ["The ions of MCp(C2Me2)(CO), in the gas", "The ions of MnCp(CO)L (L neutral), in the gas", "Ions by the loss of Cp from MCp(C2Me2)(CO), in the gas", "Ions by the loss of Cp from MnCp(CO)L (L neutral), in the gas", "Ions by the loss of C2Me2 from MCp(C2Me2)(CO), in the gas", "Ions by the loss of L from MnCp(CO)L (L neutral), in the gas", "Ions by the loss of CO from MCp(C2Me2)(CO), in the gas", "Ions by the loss of CO from MnCp(CO)L (L neutral), in the gas"], "method": {"program": "PySCF 2.15.1, with density fitting. Our own code converges most of its orbitals, by direct minimisation, moves the atoms, and does some of its sums in a faster order.", "structures": "Relaxed in ωB97X-D3(BJ) and def2-TZVP (def2-SVP on C and H past 12 atoms), with core potentials beyond Kr, and with diffuse s and p functions for an anion. Differences of its forces gave the harmonic vibrations. Hirshfeld's charges and spins rest on spherical, spin-restricted Hartree–Fock atoms in their ground configurations, with fractional fillings.", "search": "A neutral's shapes, conformers and spins were searched with the learned potential OrbMol-v2, and then with DFT. Each ion was relaxed in its likely spins, first in def2-SVP, from the neutral's structure, from forms that the potential proposed and, with up to 8 atoms, from stretched and bent ones. It's the lowest form that any start reached, even if its bonds changed. Other isomers weren't searched for, and may lie lower.", "energies": "Differences of single points on those structures, with all electrons and scalar relativity (X2C), in x2c-TZVPPall with diffuse s, p and d functions (on H, x2c-TZVPall with a diffuse s). Each electronic state is the lowest found in ωB97X-D3(BJ), and the other methods start from it. Open shells are unrestricted, and so is a singlet where that was found to lower it. The main method is ωB97M-V, whose VV10 term is added after convergence, and B2GP-PLYP is a double hybrid. Each species has the spin that is lowest in ωB97M-V, unless all three other functionals put another lower. PBE0, and r²SCAN more so, tend to spread a hole or an extra electron too widely, which makes such ions too stable. An anion counts only if it holds its electron, in ωB97M-V and at its own structure, since the energy of one that doesn't depends on the basis.", "shared_terms": "Every method's value includes the same spin–orbit shift, from two-component X2C with Boettger's screening, in a split-valence basis, with 30% exact and 70% non-collinear Slater exchange, whose spin part is scaled where a transition metal's spin would otherwise change. In tests that scaling itself lowered a state by up to 0.14 eV (2% of an ionisation energy), and which states had it isn't recorded. The shift can also miss much of a degenerate level's lowering, which matters most in small radicals of heavy metals. Adiabatic values and thresholds are for 0 K, with the same unscaled zero-point energies. Vertical ones have none. An affinity is positive where the anion lies below the neutral.", "neutrals_whose_search_was_refined_in_PBE0-D3(BJ)_in_dft": ["MnCp(C2Me2)(CO)", "Cp", "MeC≡CMe", "CO"]}, "checks_against_measurements": ["On 24 measured vertical ionisation energies of transition metals' compounds (d⁰ and d¹⁰ halides and oxides, metallocenes and two carbonyls), ωB97M-V is off by a mean of 0.22 eV (2.3%), which passes the limit of 5% that was set beforehand, as do its trends. It had no case like this one, so this counts as unchecked.", "On 23 measured adiabatic ionisation energies of transition metals' compounds (small oxides, carbonyls, Cp compounds and three monofluorides), ωB97M-V is off by a mean of 0.22 eV (2.9%), which passes the limit of 5% that was set beforehand, as do its trends. It had no case like this one, so this counts as unchecked.", "On 36 measured adiabatic electron affinities of transition metals' compounds (mostly oxides and carbonyls, with only two halides), ωB97M-V is off by a mean of 0.20 eV (9.8%), which passes the limit of 12% that was set beforehand, as do its trends. It had no case like this one, so this counts as unchecked.", "On 14 measured vertical detachment energies (two thirds of them of metal halides' closed-shell anions), ωB97M-V is off by a mean of 0.13 eV (2.7%), but that is too few to judge. It gave no value for 1 more. Its mean signed error is -2.0%, and its largest is 0.22 eV. Its differences between related molecules are 17% off, and 5 of the 5 that are clearly not zero have the right sign. The other methods' mean errors are PBE0-D3(BJ) 11.1% on 14, r²SCAN-D4 15.0% on 14, B2GP-PLYP-D3(BJ) 5.4% on 14, CCSD(T) 1.2% on 14.", "On 16 measured thresholds of dissociative ionisation (of halomethanes, three hydrides and three carbonyls), ωB97M-V is off by a mean of 0.25 eV (2.1%), which passes the limit of 3% that was set beforehand, as do its trends. It had no case like this one, so this counts as unchecked.", "Vertical affinities and the other thresholds have no check of their own."], "check_of_the_search": "120 of these molecules, of up to 25 atoms, were drawn at random and calculated again from other starts, with twice the search. Of 63 main-group ones, 59 kept their ionisation energies and adiabatic affinity within 0.05 eV (about 0.5% of an ionisation energy), and in 1 a value changed by over 0.2 eV or only one search found the ion. Of 57 with a transition metal, 54 kept their ionisation energies and adiabatic affinity within 0.05 eV (about 0.5% of an ionisation energy), and in none a value changed by over 0.2 eV or only one search found the ion.", "check_in_a_second_code": "Psi4 1.11 repeated ωB97M-V's single points for 56 small molecules drawn at random, from its own first guess and with no search for the electronic state. Of 99 adiabatic ionisation energies and affinities, 88 agree within 0.02 eV (about 0.2% of an ionisation energy, or 1% of an affinity), and 9 differ by over 0.1 eV. In 8 of those Psi4's total energies are the higher, as they would be if it stopped in a higher state. The median difference is 0.3 meV. ", "doubts": ["Some of these results are doubtful; see the notes after them."], "ionisation": {"vertical_ionisation_energy": {"eV": {"ωB97M-V": 6.41, "PBE0-D3(BJ)": 6.45, "r²SCAN-D4": 6.24, "B2GP-PLYP-D3(BJ)": 6.21}, "agreement": "They agree on its sign, and span 0.24 eV (4% of ωB97M-V's).", "of_which_eV": {"spin–orbit": 0.0}}, "adiabatic_ionisation_energy": {"eV": {"ωB97M-V": 6.22, "PBE0-D3(BJ)": 6.28, "r²SCAN-D4": 6.1, "B2GP-PLYP-D3(BJ)": 5.9}, "agreement": "They agree on its sign, and span 0.38 eV (6% of ωB97M-V's).", "of_which_eV": {"zero-point": 0.04, "spin–orbit": 0.0}}, "the_ion's_relaxation_from_the_neutral's_structure_in_ωB97M-V_eV": -0.23, "the_orbital_that_is_emptied_in_ωB97M-V": {"percent_on": {"Mn 3d": 62, "C 2p": 34}, "rms_radius_Å": 1.6, "without_that_electron_it_is_a": "doublet"}}, "attachment": {"adiabatic_electron_affinity": {"eV": {"ωB97M-V": 0.67, "PBE0-D3(BJ)": 0.8, "r²SCAN-D4": 0.67, "B2GP-PLYP-D3(BJ)": 0.23}, "agreement": "They agree on its sign, and span 0.57 eV (85% of ωB97M-V's).", "of_which_eV": {"zero-point": 0.15, "spin–orbit": 0.0}}, "anion's_vertical_detachment_energy": {"eV": {"ωB97M-V": 1.43, "PBE0-D3(BJ)": 1.48, "r²SCAN-D4": 1.65, "B2GP-PLYP-D3(BJ)": 1.14}, "agreement": "They agree on its sign, and span 0.51 eV (36% of ωB97M-V's).", "of_which_eV": {"spin–orbit": 0.0}}, "the_extra_electron's_orbital_in_the_relaxed_anion_in_ωB97M-V": {"percent_on": {"Mn 3d": 47, "C 2p": 34, "O 2p": 16}, "rms_radius_Å": 1.6, "without_that_electron_it_is_a": "quintet"}, "notes": ["At the neutral's structure, MnCp(C2Me2)(CO)⁻ isn't bound in these calculations, so no vertical affinity is given."]}, "breaking": {"a_threshold_is": "The least energy that an electron has to bring, for two parts at rest in their lowest forms. An ion can appear later than that, since no barrier or rate of breaking is calculated, and attachment happens only at the molecule's resonances, which aren't calculated either. A negative threshold means that the step gives out energy. To break a bond into neutrals or an ion pair, an electron usually has to excite the molecule first, which can take several eV more than the energy given. Only the breaks that are listed were calculated, and another, such as one within a ligand or the loss of H2 or HX, may need less.", "breaks": [{"parts": [{"species": "Mn(C2Me2)(CO)", "name": "(2-butyne)(carbonyl)manganese", "spins": {"Mn(C2Me2)(CO)": "quartet", "Mn(C2Me2)(CO)⁺": "quintet", "Mn(C2Me2)(CO)⁻": "quintet"}, "in_ωB97M-V_eV": {"adiabatic ionisation energy": 5.6, "adiabatic electron affinity": 1.02}}, {"species": "Cp", "name": "cyclopentadienyl radical", "spins": {"Cp": "doublet", "Cp⁺": "triplet", "Cp⁻": "singlet"}, "in_ωB97M-V_eV": {"adiabatic ionisation energy": 8.32, "adiabatic electron affinity": 1.78}}], "thresholds": [{"bond dissociation energy at 0 K": "MnCp(C2Me2)(CO) → Mn(C2Me2)(CO) + Cp", "eV": {"ωB97M-V": 3.33, "PBE0-D3(BJ)": 3.16, "r²SCAN-D4": 3.45, "B2GP-PLYP-D3(BJ)": 3.82}, "agreement": "They agree on its sign, and span 0.66 eV (20% of ωB97M-V's).", "of_which_eV": {"zero-point": -0.26, "spin–orbit": 0.0}}, {"dissociative ionisation": "e⁻ + MnCp(C2Me2)(CO) → Mn(C2Me2)(CO)⁺ + Cp + 2 e⁻", "eV": {"ωB97M-V": 8.93, "PBE0-D3(BJ)": 8.91, "r²SCAN-D4": 9.43, "B2GP-PLYP-D3(BJ)": 9.13}, "agreement": "They agree on its sign, and span 0.52 eV (6% of ωB97M-V's).", "of_which_eV": {"zero-point": -0.26, "spin–orbit": 0.0}, "dissociation_energy_of_MnCp(C2Me2)(CO)⁺_into_these_in_ωB97M-V_eV": 2.71}, {"dissociative ionisation": "e⁻ + MnCp(C2Me2)(CO) → Mn(C2Me2)(CO) + Cp⁺ + 2 e⁻", "eV": {"ωB97M-V": 11.65, "PBE0-D3(BJ)": 11.4, "r²SCAN-D4": 11.64, "B2GP-PLYP-D3(BJ)": 12.0}, "agreement": "They agree on its sign, and span 0.60 eV (5% of ωB97M-V's).", "of_which_eV": {"zero-point": -0.18, "spin–orbit": 0.0}, "dissociation_energy_of_MnCp(C2Me2)(CO)⁺_into_these_in_ωB97M-V_eV": 5.43}, {"dissociative attachment": "e⁻ + MnCp(C2Me2)(CO) → Mn(C2Me2)(CO)⁻ + Cp", "eV": {"ωB97M-V": 2.32, "PBE0-D3(BJ)": 2.12, "r²SCAN-D4": 2.34, "B2GP-PLYP-D3(BJ)": 2.73}, "agreement": "They agree on its sign, and span 0.61 eV (26% of ωB97M-V's).", "of_which_eV": {"zero-point": -0.29, "spin–orbit": 0.0}, "dissociation_energy_of_MnCp(C2Me2)(CO)⁻_into_these_in_ωB97M-V_eV": 2.98}, {"dissociative attachment": "e⁻ + MnCp(C2Me2)(CO) → Mn(C2Me2)(CO) + Cp⁻", "eV": {"ωB97M-V": 1.55, "PBE0-D3(BJ)": 1.42, "r²SCAN-D4": 1.76, "B2GP-PLYP-D3(BJ)": 1.98}, "agreement": "They agree on its sign, and span 0.56 eV (36% of ωB97M-V's).", "of_which_eV": {"zero-point": -0.25, "spin–orbit": 0.0}, "dissociation_energy_of_MnCp(C2Me2)(CO)⁻_into_these_in_ωB97M-V_eV": 2.22}, {"ion pair": "e⁻ + MnCp(C2Me2)(CO) → Mn(C2Me2)(CO)⁺ + Cp⁻ + e⁻", "eV": {"ωB97M-V": 7.15, "PBE0-D3(BJ)": 7.18, "r²SCAN-D4": 7.74, "B2GP-PLYP-D3(BJ)": 7.29}, "agreement": "They agree on its sign, and span 0.59 eV (8% of ωB97M-V's).", "of_which_eV": {"zero-point": -0.25, "spin–orbit": 0.0}}]}, {"parts": [{"species": "MnCp(CO)", "name": "carbonyl(cyclopentadienyl)manganese", "spins": {"MnCp(CO)": "quintet", "MnCp(CO)⁺": "sextet", "MnCp(CO)⁻": "quartet"}, "in_ωB97M-V_eV": {"adiabatic ionisation energy": 6.1, "adiabatic electron affinity": 0.5}}, {"species": "MeC≡CMe", "name": "2-butyne", "spins": {"MeC≡CMe": "singlet", "MeC≡CMe⁺": "doublet"}, "in_ωB97M-V_eV": {"adiabatic ionisation energy": 9.22}, "notes": ["No form of MeC≡CMe⁻ was found that holds its electron and lies less than 1 eV above MeC≡CMe, in ωB97X-D3(BJ) and without zero-point energy."]}], "thresholds": [{"bond dissociation energy at 0 K": "MnCp(C2Me2)(CO) → MnCp(CO) + MeC≡CMe", "eV": {"ωB97M-V": 0.95, "PBE0-D3(BJ)": 1.02, "r²SCAN-D4": 1.51, "B2GP-PLYP-D3(BJ)": 1.33}, "agreement": "They agree on its sign, and span 0.56 eV (59% of ωB97M-V's).", "of_which_eV": {"zero-point": -0.12, "spin–orbit": 0.0}}, {"dissociative ionisation": "e⁻ + MnCp(C2Me2)(CO) → MnCp(CO)⁺ + MeC≡CMe + 2 e⁻", "eV": {"ωB97M-V": 7.05, "PBE0-D3(BJ)": 7.23, "r²SCAN-D4": 7.95, "B2GP-PLYP-D3(BJ)": 7.15}, "agreement": "They agree on its sign, and span 0.90 eV (13% of ωB97M-V's).", "of_which_eV": {"zero-point": -0.11, "spin–orbit": 0.0}, "dissociation_energy_of_MnCp(C2Me2)(CO)⁺_into_these_in_ωB97M-V_eV": 0.83}, {"dissociative ionisation": "e⁻ + MnCp(C2Me2)(CO) → MnCp(CO) + MeC≡CMe⁺ + 2 e⁻", "eV": {"ωB97M-V": 10.17, "PBE0-D3(BJ)": 10.14, "r²SCAN-D4": 10.49, "B2GP-PLYP-D3(BJ)": 10.69}, "agreement": "They agree on its sign, and span 0.55 eV (5% of ωB97M-V's).", "of_which_eV": {"zero-point": -0.23, "spin–orbit": 0.0}, "dissociation_energy_of_MnCp(C2Me2)(CO)⁺_into_these_in_ωB97M-V_eV": 3.95}, {"dissociative attachment": "e⁻ + MnCp(C2Me2)(CO) → MnCp(CO)⁻ + MeC≡CMe", "eV": {"ωB97M-V": 0.45, "PBE0-D3(BJ)": 0.43, "r²SCAN-D4": 0.65, "B2GP-PLYP-D3(BJ)": 0.84}, "agreement": "They agree on its sign, and span 0.41 eV (91% of ωB97M-V's).", "of_which_eV": {"zero-point": -0.18, "spin–orbit": 0.0}, "dissociation_energy_of_MnCp(C2Me2)(CO)⁻_into_these_in_ωB97M-V_eV": 1.11}, {"ion pair": "e⁻ + MnCp(C2Me2)(CO) → MnCp(CO)⁻ + MeC≡CMe⁺ + e⁻", "eV": {"ωB97M-V": 9.67, "PBE0-D3(BJ)": 9.54, "r²SCAN-D4": 9.64, "B2GP-PLYP-D3(BJ)": 10.2}, "agreement": "They agree on its sign, and span 0.66 eV (7% of ωB97M-V's).", "of_which_eV": {"zero-point": -0.28, "spin–orbit": 0.0}}]}, {"parts": [{"species": "MnCp(C2Me2)", "name": "(2-butyne)(cyclopentadienyl)manganese", "spins": {"MnCp(C2Me2)": "quintet", "MnCp(C2Me2)⁺": "sextet", "MnCp(C2Me2)⁻": "quartet"}, "in_ωB97M-V_eV": {"adiabatic ionisation energy": 5.95, "adiabatic electron affinity": 0.08}}, {"species": "CO", "name": "carbon monoxide", "spins": {"CO": "singlet", "CO⁺": "doublet"}, "in_ωB97M-V_eV": {"adiabatic ionisation energy": 14.21}, "notes": ["No form of CO⁻ was found that holds its electron and lies less than 1 eV above CO, in ωB97X-D3(BJ) and without zero-point energy."]}], "thresholds": [{"bond dissociation energy at 0 K": "MnCp(C2Me2)(CO) → MnCp(C2Me2) + CO", "eV": {"ωB97M-V": 0.25, "PBE0-D3(BJ)": 0.44, "r²SCAN-D4": 1.02, "B2GP-PLYP-D3(BJ)": 0.57}, "agreement": "They agree on its sign, and span 0.77 eV (308% of ωB97M-V's).", "of_which_eV": {"zero-point": -0.17, "spin–orbit": 0.0}}, {"dissociative ionisation": "e⁻ + MnCp(C2Me2)(CO) → MnCp(C2Me2)⁺ + CO + 2 e⁻", "eV": {"ωB97M-V": 6.21, "PBE0-D3(BJ)": 6.47, "r²SCAN-D4": 7.26, "B2GP-PLYP-D3(BJ)": 6.37}, "agreement": "They agree on its sign, and span 1.05 eV (17% of ωB97M-V's).", "of_which_eV": {"zero-point": -0.16, "spin–orbit": 0.0}, "dissociation_energy_of_MnCp(C2Me2)(CO)⁺_into_these_in_ωB97M-V_eV": -0.02}, {"dissociative ionisation": "e⁻ + MnCp(C2Me2)(CO) → MnCp(C2Me2) + CO⁺ + 2 e⁻", "eV": {"ωB97M-V": 14.47, "PBE0-D3(BJ)": 14.41, "r²SCAN-D4": 14.86, "B2GP-PLYP-D3(BJ)": 14.59}, "agreement": "They agree on its sign, and span 0.45 eV (3% of ωB97M-V's).", "of_which_eV": {"zero-point": -0.16, "spin–orbit": 0.0}, "dissociation_energy_of_MnCp(C2Me2)(CO)⁺_into_these_in_ωB97M-V_eV": 8.24}, {"dissociative attachment": "e⁻ + MnCp(C2Me2)(CO) → MnCp(C2Me2)⁻ + CO", "eV": {"ωB97M-V": 0.18, "PBE0-D3(BJ)": 0.52, "r²SCAN-D4": 0.94, "B2GP-PLYP-D3(BJ)": 0.85}, "agreement": "They agree on its sign, and span 0.76 eV (422% of ωB97M-V's).", "of_which_eV": {"zero-point": -0.23, "spin–orbit": 0.0}, "dissociation_energy_of_MnCp(C2Me2)(CO)⁻_into_these_in_ωB97M-V_eV": 0.84}, {"ion pair": "e⁻ + MnCp(C2Me2)(CO) → MnCp(C2Me2)⁻ + CO⁺ + e⁻", "eV": {"ωB97M-V": 14.39, "PBE0-D3(BJ)": 14.49, "r²SCAN-D4": 14.77, "B2GP-PLYP-D3(BJ)": 14.88}, "agreement": "They agree on its sign, and span 0.49 eV (3% of ωB97M-V's).", "of_which_eV": {"zero-point": -0.22, "spin–orbit": 0.0}}]}], "notes": ["In ωB97M-V the lowest dissociative ionisation here is e⁻ + MnCp(C2Me2)(CO) → MnCp(C2Me2)⁺ + CO + 2 e⁻, at 6.21 eV. It's the lowest in the other methods too.", "In ωB97M-V the lowest dissociative attachment here is e⁻ + MnCp(C2Me2)(CO) → MnCp(C2Me2)⁻ + CO, at 0.18 eV. Another is lower in PBE0-D3(BJ) and r²SCAN-D4."]}, "structures": [{"species": "MnCp(C2Me2)(CO)", "spin": "triplet", "⟨S²⟩_in_ωB97M-V": 2.1, "spins_relaxed": ["singlet", "triplet"], "electronic_energies_of_other_low_spins_over_this_one_eV": {"singlet": {"ωB97M-V": 0.1, "PBE0-D3(BJ)": 0.18, "r²SCAN-D4": -0.04, "B2GP-PLYP-D3(BJ)": -0.58, "note": "This is a mixture of spins (⟨S²⟩ is 0.17 in ωB97M-V), so the pure singlet's gap may differ much."}}, "in_ωB97X-D3(BJ)": {"parts": [{"part": "Mn", "count": 1, "Hirshfeld_charge_e": 0.13, "Hirshfeld_spin": 2.09}, {"part": "Cp", "count": 1, "distances_Å": {"Mn–C": [2.192, 2.197, 2.206, 2.208, 2.263]}, "Hirshfeld_charge_e": -0.02, "Hirshfeld_spin": 0.07}, {"part": "C2Me2", "count": 1, "distances_Å": {"Mn–C": [1.978, 2.031]}, "Hirshfeld_charge_e": -0.01, "Hirshfeld_spin": -0.02}, {"part": "CO", "count": 1, "distances_Å": {"Mn–C": 1.791}, "Hirshfeld_charge_e": -0.1, "Hirshfeld_spin": -0.13}], "angles_degrees": {"C–Mn–C2Me2": [96], "C–Mn–Cp": [123], "C2Me2–Mn–Cp": [141]}, "zero_point_energy_eV": 4.925, "atoms_Å": "Mn 0.000 0.000 0.000; C 1.332 1.046 -1.413; C 2.077 0.708 -0.238; C 1.533 1.426 0.859; C 0.396 2.125 0.393; C 0.287 1.913 -1.030; H 1.521 0.667 -2.417; H 2.957 0.067 -0.207; H 1.876 1.375 1.893; H -0.257 2.760 0.990; H -0.466 2.356 -1.681; C 1.889 -2.568 -0.461; C 0.617 -1.875 -0.134; C -0.609 -1.929 0.187; C -1.829 -2.711 0.510; H 1.741 -3.657 -0.540; H 2.304 -2.203 -1.413; H 2.644 -2.380 0.318; H -2.639 -2.494 -0.204; H -1.614 -3.791 0.477; H -2.207 -2.460 1.513; C -1.738 0.194 0.386; O -2.857 0.332 0.634"}}, {"species": "MnCp(C2Me2)(CO)⁺", "spin": "doublet", "⟨S²⟩_in_ωB97M-V": 0.78, "spins_relaxed": ["doublet", "quartet", "sextet"], "electronic_energies_of_other_low_spins_over_this_one_eV": {"sextet": {"ωB97M-V": -0.19, "PBE0-D3(BJ)": 0.01, "r²SCAN-D4": 0.98, "B2GP-PLYP-D3(BJ)": 0.25}, "quartet": {"ωB97M-V": -0.11, "PBE0-D3(BJ)": -0.02, "r²SCAN-D4": 0.44, "B2GP-PLYP-D3(BJ)": 0.26}}, "starts_relaxed": {"by the learned potential": 84, "by DFT": 7}, "in_ωB97X-D3(BJ)": {"parts": [{"part": "Mn", "count": 1, "Hirshfeld_charge_e": 0.23, "Hirshfeld_spin": 1.1}, {"part": "Cp", "count": 1, "distances_Å": {"Mn–C": [2.094, 2.106, 2.123, 2.157, 2.157]}, "Hirshfeld_charge_e": 0.4, "Hirshfeld_spin": -0.03}, {"part": "C2Me2", "count": 1, "distances_Å": {"Mn–C": [1.914, 1.952]}, "Hirshfeld_charge_e": 0.27, "Hirshfeld_spin": -0.04}, {"part": "CO", "count": 1, "distances_Å": {"Mn–C": 1.854}, "Hirshfeld_charge_e": 0.11, "Hirshfeld_spin": -0.02}], "angles_degrees": {"C–Mn–C2Me2": [99], "C–Mn–Cp": [119], "C2Me2–Mn–Cp": [142]}, "zero_point_energy_eV": 4.97, "atoms_Å": "Mn 0.000 0.000 0.000; C 1.302 0.870 -1.390; C 2.001 0.690 -0.161; C 1.340 1.472 0.830; C 0.244 2.131 0.224; C 0.204 1.750 -1.154; H 1.544 0.394 -2.341; H 2.889 0.079 -0.005; H 1.598 1.514 1.890; H -0.459 2.796 0.726; H -0.527 2.085 -1.890; C 1.814 -2.509 -0.710; C 0.585 -1.801 -0.278; C -0.632 -1.843 0.119; C -1.847 -2.621 0.471; H 1.573 -3.534 -1.026; H 2.318 -1.988 -1.536; H 2.518 -2.566 0.135; H -2.687 -2.357 -0.188; H -1.642 -3.696 0.366; H -2.157 -2.422 1.508; C -1.751 0.284 0.539; O -2.822 0.475 0.854"}}, {"species": "MnCp(C2Me2)(CO)⁻", "spin": "quartet", "⟨S²⟩_in_ωB97M-V": 4.13, "spins_relaxed": ["doublet", "quartet"], "electronic_energies_of_other_low_spins_over_this_one_eV": {"doublet": {"ωB97M-V": 0.14, "PBE0-D3(BJ)": 0.33, "r²SCAN-D4": -0.06, "B2GP-PLYP-D3(BJ)": -0.37}}, "starts_relaxed": {"by the learned potential": 56, "by DFT": 6}, "in_ωB97X-D3(BJ)": {"parts": [{"part": "Mn", "count": 1, "Hirshfeld_charge_e": 0.16, "Hirshfeld_spin": 3.19}, {"part": "Cp", "count": 1, "distances_Å": {"Mn–C": [2.308, 2.309, 2.714, 2.716, 2.948]}, "Hirshfeld_charge_e": -0.51, "Hirshfeld_spin": 0.18}, {"part": "C2Me2", "count": 1, "distances_Å": {"Mn–C": [1.977, 1.979]}, "Hirshfeld_charge_e": -0.38, "Hirshfeld_spin": -0.1}, {"part": "CO", "count": 1, "distances_Å": {"Mn–C": 1.877}, "Hirshfeld_charge_e": -0.27, "Hirshfeld_spin": -0.27}], "angles_degrees": {"C–Mn–C2Me2": [106], "C–Mn–Cp": [106], "C2Me2–Mn–Cp": [148]}, "zero_point_energy_eV": 4.775, "atoms_Å": "Mn 0.000 0.000 0.000; C 1.502 1.250 -1.229; C 2.001 1.148 0.112; C 1.377 2.169 0.881; C 0.518 2.903 0.031; C 0.579 2.332 -1.262; H 1.834 0.655 -2.082; H 2.777 0.460 0.456; H 1.528 2.344 1.950; H -0.156 3.705 0.343; H 0.005 2.653 -2.135; C 1.641 -2.797 -0.815; C 0.574 -1.858 -0.353; C -0.647 -1.868 0.097; C -1.785 -2.765 0.448; H 1.331 -3.859 -0.780; H 1.944 -2.568 -1.852; H 2.552 -2.691 -0.199; H -2.679 -2.516 -0.149; H -1.548 -3.834 0.283; H -2.074 -2.637 1.505; C -1.682 0.507 0.663; O -2.768 0.654 1.078"}}], "notes_on_the_results": {"doubts": ["ωB97M-V lies 0.34 eV outside the other functionals' range for e⁻ + MnCp(C2Me2)(CO) → MnCp(C2Me2)⁻ + CO, so the main value is unsure. In smaller compounds of transition metals where it did so, CCSD(T) usually lay towards the others.", "The methods disagree on the spin of MnCp(C2Me2)(CO): the singlet is lower in r²SCAN-D4 and B2GP-PLYP-D3(BJ), by up to 0.58 eV. The relaxed MnCp(C2Me2)(CO) is taken as the triplet in every method.", "In the reference determinant of B2GP-PLYP-D3(BJ), MnCp(C2Me2)(CO) is a mixture of spins (⟨S²⟩ is 2.68, against 2.00 for a pure triplet), which makes B2GP-PLYP-D3(BJ) less sure.", "The methods disagree on the spin of MnCp(C2Me2)(CO)⁺: the sextet is lower in ωB97M-V, by up to 0.19 eV. The relaxed MnCp(C2Me2)(CO)⁺ is taken as the doublet in every method.", "The methods disagree on the spin of MnCp(C2Me2)(CO)⁺: the quartet is lower in ωB97M-V and PBE0-D3(BJ), by up to 0.11 eV. The relaxed MnCp(C2Me2)(CO)⁺ is taken as the doublet in every method.", "In the reference determinant of B2GP-PLYP-D3(BJ), MnCp(C2Me2)(CO)⁺ is a mixture of spins (⟨S²⟩ is 1.24, against 0.75 for a pure doublet), which makes B2GP-PLYP-D3(BJ) less sure.", "The methods disagree on the spin of MnCp(C2Me2)(CO)⁻: the doublet is lower in r²SCAN-D4 and B2GP-PLYP-D3(BJ), by up to 0.37 eV. The relaxed MnCp(C2Me2)(CO)⁻ is taken as the quartet in every method.", "In ωB97M-V, MnCp(C2Me2)(CO)⁻ is a mixture of spins (⟨S²⟩ is 4.13, against 3.75 for a pure quartet), and no energy is corrected for that.", "In ωB97M-V, Mn(C2Me2)(CO) is a mixture of spins (⟨S²⟩ is 4.47, against 3.75 for a pure quartet), and no energy is corrected for that.", "In ωB97M-V, Mn(C2Me2)(CO)⁻ is a mixture of spins (⟨S²⟩ is 6.57, against 6.00 for a pure quintet), and no energy is corrected for that.", "In the reference determinant of B2GP-PLYP-D3(BJ), MnCp(CO) is a mixture of spins (⟨S²⟩ is 6.73, against 6.00 for a pure quintet), which makes B2GP-PLYP-D3(BJ) less sure.", "In ωB97M-V, MnCp(CO)⁻ is a mixture of spins (⟨S²⟩ is 4.41, against 3.75 for a pure quartet), and no energy is corrected for that.", "In the reference determinant of B2GP-PLYP-D3(BJ), MnCp(C2Me2) is a mixture of spins (⟨S²⟩ is 6.51, against 6.00 for a pure quintet), which makes B2GP-PLYP-D3(BJ) less sure.", "The methods disagree on the spin of MnCp(C2Me2)⁻: the sextet is lower in B2GP-PLYP-D3(BJ), by up to 0.26 eV. The relaxed MnCp(C2Me2)⁻ is taken as the quartet in every method.", "The methods disagree on the spin of MnCp(C2Me2)⁻: the doublet is lower in B2GP-PLYP-D3(BJ), by up to 0.06 eV. The relaxed MnCp(C2Me2)⁻ is taken as the quartet in every method.", "In the reference determinant of B2GP-PLYP-D3(BJ), MnCp(C2Me2)⁻ is a mixture of spins (⟨S²⟩ is 5.23, against 3.75 for a pure quartet), which makes B2GP-PLYP-D3(BJ) less sure.", "In B2GP-PLYP-D3(BJ), MnCp(C2Me2)⁻ slid away from the electronic state that it started in.", "In the reference determinant of B2GP-PLYP-D3(BJ), MnCp(C2Me2)(CO)⁺ at the neutral's structure is a mixture of spins (⟨S²⟩ is 1.46, against 0.75 for a pure doublet), which makes B2GP-PLYP-D3(BJ) less sure."]}, "run_times": ["ωB97X-D3(BJ) relaxations of a neutral species, with its vibrations, and its single points in four functionals and with spin–orbit coupling, and its ions at that structure, its Hartree–Fock orbitals and its dipole in small fields, in PySCF (23 atoms): 3,378 s on 16 vCPUs (Intel Xeon).", "search over the ions' shapes, conformers and spins, with the learned potential OrbMol-v2, 6 runs (10 to 23 atoms): 28 to 441 s each on 4 vCPUs (AMD EPYC).", "ωB97X-D3(BJ) relaxations of a cation, with its vibrations, and its single points in four functionals and with spin–orbit coupling, in PySCF (23 atoms): 4,276 s on 16 vCPUs (Intel Xeon).", "ωB97X-D3(BJ) relaxations of an anion, with its vibrations, and its single points in four functionals and with spin–orbit coupling, in PySCF (23 atoms): 3,642 s on 16 vCPUs (AMD EPYC).", "search over shapes, conformers and spins, with the learned potential OrbMol-v2, 3 runs (13 to 21 atoms): 30 to 116 s each on 4 vCPUs (AMD EPYC).", "ωB97X-D3(BJ) relaxations of a neutral species, with its vibrations, and its single points in four functionals and with spin–orbit coupling, and its ions at that structure, its Hartree–Fock orbitals and its dipole in small fields, in PySCF, 3 runs (13 to 21 atoms): 1,377 to 2,584 s each on 8 vCPUs (AMD EPYC, Intel Xeon).", "ωB97X-D3(BJ) relaxations of a cation, with its vibrations, and its single points in four functionals and with spin–orbit coupling, in PySCF, 3 runs (13 to 21 atoms): 673 to 3,249 s each on 8 vCPUs (AMD EPYC).", "ωB97X-D3(BJ) relaxations of an anion, with its vibrations, and its single points in four functionals and with spin–orbit coupling, in PySCF, 3 runs (13 to 21 atoms): 1,694 to 5,100 s each on 8 vCPUs (AMD EPYC, Intel Xeon).", "ωB97X-D3(BJ) relaxations of a neutral species, with its vibrations, and its single points in four functionals and with spin–orbit coupling, and its ions at that structure, its Hartree–Fock orbitals and its dipole in small fields, in PySCF, 3 runs (2 to 10 atoms): 21 to 519 s each on 4 vCPUs (AMD EPYC).", "ωB97X-D3(BJ) relaxations of a cation, with its vibrations, and its single points in four functionals and with spin–orbit coupling, in PySCF, 3 runs (2 to 10 atoms): 26 to 537 s each on 4 vCPUs (AMD EPYC).", "ωB97X-D3(BJ) relaxations of an anion, with its vibrations, and its single points in four functionals and with spin–orbit coupling, in PySCF (10 atoms): 441 s on 4 vCPUs (AMD EPYC).", "ωB97X-D3(BJ) relaxations of an anion, in PySCF, 2 runs (2 to 10 atoms): 14 to 78 s each on 4 vCPUs (AMD EPYC)."]}